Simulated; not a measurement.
{"formula": "Pd2CuAg", "space_group": "R-3m", "property": "electric field gradients and quadrupole couplings", "method": {"name": "r²SCAN", "program": "dft", "known_error": "In our tests on 74 crystals, 83 quadrupole couplings of various elements lay typically 10% from the measured ones, and within 25% four times in five, though small ones can be far off."}, "notes": ["The gradients are for atoms at rest. Vzz is the tensor's principal value of largest size. A coupling is the size of eQVzz/h, for the isotope's tabulated quadrupole moment Q (Stone, IAEA, INDC(NDS)-0833, 2021)."], "caution": "Some of these results are doubtful; see the notes after them.", "values": {"sites": {"Pd": {"Vzz_1e21_V_per_m2": null}, "Cu": {"Vzz_1e21_V_per_m2": -1.89, "asymmetry": 0.0, "Vzz_axis": "along c", "isotope": "63Cu", "quadrupole_coupling_size_MHz": 10.0, "highest_NQR_line_MHz": 5.02}, "Ag": {"Vzz_1e21_V_per_m2": -2.59, "asymmetry": 0.0}}}, "structure": {"cell": {"a": 2.775, "c": 26.405}, "sites": [["Pd", "6c", 0, 0, 0.2556], ["Cu", "3a", 0, 0, 0], ["Ag", "3b", 0, 0, 0.5]], "relaxed_in": "r²SCAN", "starting_structure": "a calculated one from the Alexandria database"}, "ground_state": {"method": "r²SCAN", "program": "dft", "energy_above_hull_meV_per_atom": 27, "magnetic_order": "none"}, "notes_on_the_results": {"notes": ["In 10²¹ V/m², Vzz comes out as +0.19 (asymmetry 0.00) at Pd. That isn't given as a value, since it changes much with the k-points.", "By Löwdin's projections, Cu's d orbitals hold 9.80 electrons, and dxy + dx²−y² − (dxz + dyz)/2 − dz² is +0.03, with z along the axis of Vzz. These counts move charge from anions to cations, so they compare only between sites with like neighbours, and to about 0.03 electron. A positive imbalance makes Vzz more positive, but uneven p orbitals, which aren't counted, often outweigh it.", "At Ag, a coarser mesh of k-points may change the gradient by up to a quarter, or by 0.04 × 10²¹ V/m² where it is small."]}, "run_times": {"this_property": ["r²SCAN single point with electric field gradients, 2 runs (4 atoms): 13 s (8,192 k-points) and 23 s (21,296 k-points) on 16 vCPUs (AMD EPYC).", "r²SCAN single point (4 atoms, 3,456 k-points): 22 s on 4 vCPUs (AMD EPYC).", "Together these used 11 vCPU-minutes."]}}